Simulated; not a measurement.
{"formula": "VO2", "space_group": "P4_2/mnm", "property": "surface energy and work function", "of": {"face": "(1 1 0)", "termination": "O, with V2O2 at 1.28 Å beneath it as cut"}, "method": {"name": "r²SCAN on a slab", "program": "dft", "known_error": "In our r²SCAN tests on four faces of Fe and Ni, work functions were 0.25 to 1.0 eV too low, and Fe's mean surface energy matched measurement; other magnets' are untested."}, "notes": ["The slab was started in the crystal's magnetic order, and no other was tried at the face.", "The surface stress is rough: in our test on one face of a metal, it went from 0.8 to 1.9 N/m with the mesh and the thickness.", "The moments are sizes, for each element's outermost atoms, however deep those lie. Each is within a sphere whose radius is about 0.4 of its atom's shortest bond, so a change in that bond at the face changes the value by that alone.", "The cut breaks 11.0 V–O (1.93 Å) bonds per nm², for the two new faces together.", "The slab's atoms weren't shaken in DFT, so any distortion that orders the orbitals at the face may have been missed. In our tests with a U on six faces whose ions have a choice of orbitals, shaking lowered two surface energies, by 12 and 23%.", "The slab is bare and stoichiometric. A learned potential (PET-OMat) chose its cut and starting positions, from which r²SCAN relaxed it. A reconstruction may have been missed, and no other thickness was tried.", "The remaining notes are on the crystal's structure and ground state.", "A measured crystal that otherwise matches it is reported with a distortion to a lower symmetry, which the calculated one lacks.", "A real form can lie above another if it is made at high pressure or temperature. DFT can also misrank two forms, as r²SCAN puts rutile above anatase, and hcp Co above bcc.", "Without a U, r²SCAN can turn an insulating oxide or halide with moments into a metal.", "r²SCAN can give a metal moments that are too large, or that the real one lacks, and can choose the wrong order."], "caution": "Some of these results are doubtful; see the notes after them.", "structure": {"cell": {"a": 4.54, "c": 2.83}, "sites": [["V", "2a", 0, 0, 0], ["O", "4f", 0.3002, 0.3002, 0]], "relaxed_in": "r²SCAN", "starting_structure": "a calculated one from the Materials Project", "slab": {"atoms": 96, "thickness_A": 12.8, "surface_cell": {"a": 5.66, "b": 12.84, "gamma": 90.0}}}, "values": {"surface_energy_J_per_m2": 0.32, "work_function_eV": 5.76, "tensile_surface_stress_averaged_over_directions_N_per_m": 1.8, "outer_atoms_move_out_from_slab_middle_A": {"O": 0.12}, "moment_within_spheres_of_topmost_atoms_μB": {"V": 0.73}, "their_moment_within_spheres_in_the_crystal_μB": {"V": 0.89}}, "measured": ["Measured on VO2 (P21/c): work function 4.81 eV."], "ground_state": {"method": "r²SCAN", "program": "dft", "energy_above_hull_meV_per_atom": 14, "magnetic_order": "ferromagnetic"}, "notes_on_the_results": {"notes": ["Relaxing doubles the face's cell.", "The atoms of so soft a crystal can stay where the learned potential left them, with forces under the limit, so the outer atoms' moves are unsure.", "In r²SCAN+U (U = 1 eV on V) the crystal has a gap of 0.45 eV. Here it's relaxed and cut without the U, which our slabs keep only for closed shells, or for magnets with a clear gap. The slab's d or f electrons may still have settled in other orbitals than the crystal's, which isn't checked directly.", "The remaining notes are on the crystal's structure and ground state.", "The crystal's relaxation began in space group C2/m with 12 atoms in the primitive cell, and ended within 0.03 Å of the higher symmetry of space group P4_2/mnm.", "The crystal lies 14 meV per atom above another structure of this formula, a measured one (COD 1530870) in space group C2/m."]}, "run_times": {"this_property": ["The learned potential PET-OMat, first guess at the structure, which DFT may not use (12 atoms): 10 s on 4 vCPUs (Intel Xeon).", "The learned potential PET-OMat, screening and relaxations of candidate slabs, 3 runs (at most 96 atoms): from 55 s (1 face) to 3.3 min (12 faces) on 16 vCPUs (Intel Xeon), summing to 5.3 min.", "r²SCAN relaxation in a fixed cell, 3 runs (spin-polarised, cell with vacuum): from 6.6 min (36 atoms, 56 k-points, 16 steps) to 2.5 h (72 atoms, 28 k-points, 24 steps) on 16 vCPUs (AMD EPYC), summing to 4.5 h.", "r²SCAN single point, 6 runs (spin-polarised): from 42 s (12 atoms, 1,848 k-points) to 50 min (96 atoms, 50 k-points, cell with vacuum) on 16 vCPUs (AMD EPYC), summing to 1.7 h.", "Together these used 101 vCPU-hours.", "These runs were for 3 cuts of its faces together."]}}